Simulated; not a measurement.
{"material": "amorphous SiO₂/largely crystalline HfO₂ with an oxide layer of Sn, at 3.6×10¹⁴ cations/cm²", "family": "thinner and thicker dipole layers between amorphous silica and largely crystalline hafnia", "design": {"dopant": "Sn", "codopant": null, "share": 50, "cations": 4}, "added_cations_1e14_per_cm2": {"Sn": 3.63}, "method": "Learned potentials made this structure. NEP89 quenched the two films, and PET-MAD relaxed them, and then, with every mass set to 25 u, melted the middle of the stack at 5000 K, held it at 3200 K for 4.5 ps, cooled it to 1400 K in 9 ps and then to 100 K, and relaxed it. r²SCAN at 500 eV (PAW, Γ point, dipole correction) then relaxed it for up to 12 steps, towards 0.12 eV/Å. Atoms tagged 0 stayed where the potentials put them, and those tagged 2 moved as one body. The undoped stacks' and crystalline oxides' values were calculated beforehand in the DFT code, with the same PAW files. A threshold shift is the vacuum step of a blank, which is the same stack with a layer of HfO₂, less this stack's. The blank's layer has as many cations as this one. What HSE06 adds to the blank is taken from a blank with eight. No cell was tested for whether bonds still join the silica to the hafnia.", "check_against_measurements": "At this dose the method failed its check. With La, Al and Y, mean shifts from the blank were 0.165 V off, where predicting no shift gives 0.166, though the three came out in the measured order. From the stack with no layer, which wasn't the check's zero, they were 0.05 V off. The measured values were interpolated or scaled from other doses, and the other elements and quantities are unchecked at this one. No measured shift was compared for Sn.", "limits": "There is no silicon channel, gate metal or fixed charge, and the layer was put at the interface by hand. The potentials have no explicit long-range electrostatics. PET-MAD's energies favour large dipoles more than r²SCAN's do, so it probably exaggerates differences between layers. The slab's free faces can set its gap. The melt's height is fixed by an assumed volume for each oxide, which the added thickness mostly repeats.", "note": "This is one small glass. Its step scatters from glass to glass by 0.6 to 1.2 V, depending on the layer, so only the mean of many is a prediction. A state's shares are as the DFT code divides it among the atoms, and another division would give other shares.", "zero_of_the_shifts": "The blank only adds HfO₂ to HfO₂, which should shift nothing, yet its vacuum step lies 0.21 ± 0.05 V from that of the stack with no layer, for an unknown cause. So the zero of these shifts is unsure by about that much, and those from the blank were mostly more negative than the measured ones. This layer's mean shift is negative from the blank and positive from the stack with no layer, so the calculation doesn't show which way it moves a threshold.", "threshold_shift_of_all_cells_V": {"mean": -0.082, "standard_error": 0.066, "cells": 118, "mean_from_the_stack_with_no_layer": 0.111}, "r2SCAN": {"vacuum_step_hafnia_less_silica_eV": -2.178, "slab_gap_eV": 3.194, "highest_filled_state_shares": {"Si": 0.0, "O": 0.94, "Hf": 0.06, "Sn": 0.0}, "lowest_empty_state_shares": {"Si": 0.02, "O": 0.59, "Hf": 0.06, "Sn": 0.33}, "threshold_shift_V": 0.646, "largest_force_left_eV_per_angstrom": 0.105, "dopants": {"Sn": {"effective_coordination_number": 4.28, "oxygen_bond_angstrom": 1.984, "share_of_its_oxygens_on_Si": 0.5, "share_of_its_oxygens_on_Hf": 0.43}}, "Si_O_Si_bridges": 43, "oxygens_on_one_Si": 10, "O_O_bonds": 0}, "structure_from_the_learned_potentials": {"cell_angstrom": [10.5, 10.5, 28.0], "elements": "Si O O Si O O O O O O O O O O Si O O O O Si O Si O Si O O O Si O O Si O Si Si O O O O O Si O O Si Si Si Si Si O O O O O O Si Si O O O Si Si Si Si O O O O O O Si Si O O O O Hf O O Hf Hf O O Hf O O O O O Hf Hf O O Hf Hf O O Hf O O O O O Hf O O O Hf Hf Hf O O Hf O O O Hf O O O O O O O O Hf O Hf Hf Hf Hf O O O O O O O O Hf Hf Hf Hf O O O Sn O O O O O Sn Sn Sn O O O", "tags": "100111110011010010000000101011011001100100010100000110010011110011111001221221222221111112221121211121212221121212221122112211212111221212221111111111111111", "positions_angstrom": [[5.766, 5.243, 9.888], [6.033, 1.217, 6.349], [3.886, 8.082, 8.665], [1.952, 2.401, 15.39], [0.464, 2.551, 11.285], [0.434, 5.061, 12.378], [10.47, 0.778, 9.371], [6.745, 6.305, 10.708], [4.447, 2.524, 8.076], [1.002, 2.716, 5.312], [5.56, 4.718, 16.068], [7.606, 1.725, 11.032], [8.086, 0.843, 8.035], [1.636, 8.063, 9.977], [3.244, 1.565, 8.605], [6.092, 9.52, 7.881], [1.298, 1.735, 16.739], [9.304, 9.105, 8.084], [6.905, 5.936, 6.078], [1.547, 9.244, 5.916], [5.449, 5.414, 8.328], [9.769, 4.477, 8.545], [0.288, 3.91, 7.445], [2.596, 6.413, 6.039], [6.834, 10.09, 12.395], [10.462, 9.365, 5.637], [8.426, 9.922, 10.314], [6.982, 0.121, 7.051], [3.342, 10.414, 18.178], [6.381, 3.768, 10.126], [2.14, 1.703, 5.927], [8.744, 3.982, 11.533], [5.612, 6.352, 11.942], [4.805, 9.402, 8.852], [7.857, 9.764, 5.983], [8.757, 3.285, 9.074], [5.916, 5.442, 13.24], [8.753, 5.523, 7.855], [1.642, 5.239, 5.441], [1.058, 1.23, 10.527], [5.622, 3.816, 6.176], [9.032, 7.354, 6.02], [8.516, 5.862, 6.291], [8.056, 0.302, 11.618], [4.952, 2.414, 6.525], [9.878, 9.489, 13.342], [9.152, 8.893, 6.449], [4.192, 6.049, 6.02], [2.104, 0.169, 5.375], [2.278, 7.878, 5.334], [9.487, 4.816, 5.43], [2.521, 1.792, 10.015], [10.366, 8.495, 12.141], [5.515, 5.344, 6.692], [2.284, 7.912, 8.416], [5.384, 9.451, 10.323], [2.138, 6.531, 7.594], [2.01, 1.713, 7.563], [9.12, 10.458, 8.963], [1.378, 8.72, 11.497], [10.352, 4.08, 11.278], [7.853, 3.191, 10.429], [3.814, 0.082, 8.443], [1.738, 9.137, 7.52], [0.108, 4.876, 9.861], [9.357, 0.375, 12.597], [4.521, 5.571, 10.929], [1.446, 10.368, 11.333], [5.454, 9.393, 11.917], [0.465, 4.179, 5.855], [3.65, 2.209, 5.578], [5.354, 7.864, 12.423], [7.303, 10.083, 22.621], [2.055, 3.072, 22.639], [7.632, 8.207, 18.477], [2.055, 10.077, 22.627], [4.498, 6.569, 22.688], [2.205, 8.583, 18.545], [5.928, 3.072, 21.147], [9.742, 3.076, 22.685], [7.302, 3.079, 22.615], [0.682, 10.077, 21.155], [9.744, 6.579, 22.679], [6.262, 8.074, 16.874], [8.634, 9.139, 14.306], [3.352, 3.125, 15.853], [8.582, 2.961, 18.601], [7.728, 4.901, 18.635], [10.344, 6.59, 17.194], [2.055, 6.579, 22.637], [4.499, 3.067, 22.683], [0.684, 3.078, 21.164], [2.162, 4.702, 18.636], [9.088, 1.456, 16.634], [10.068, 4.827, 20.869], [7.528, 1.129, 18.251], [2.091, 8.325, 20.675], [0.931, 10.12, 19.068], [6.189, 9.936, 18.988], [1.286, 8.239, 16.826], [7.339, 8.326, 20.67], [4.849, 6.647, 16.79], [10.066, 8.328, 20.863], [3.886, 5.279, 17.952], [2.094, 4.829, 20.682], [8.597, 8.327, 22.252], [3.347, 1.32, 22.26], [10.043, 3.15, 17.188], [0.549, 9.66, 14.522], [7.341, 4.835, 20.666], [2.015, 1.283, 18.598], [4.498, 10.069, 22.685], [8.95, 6.574, 18.848], [9.744, 10.077, 22.678], [8.594, 1.327, 22.249], [7.338, 1.328, 20.663], [2.301, 1.472, 14.141], [6.333, 6.431, 18.85], [10.067, 1.33, 20.865], [4.811, 1.32, 20.864], [3.997, 8.08, 17.925], [3.058, 4.621, 13.487], [4.816, 4.823, 20.872], [3.347, 8.319, 22.261], [6.132, 3.489, 18.93], [5.125, 9.853, 17.166], [8.594, 4.827, 22.252], [8.933, 9.919, 16.097], [5.929, 10.073, 21.152], [5.384, 2.336, 13.983], [4.239, 10.288, 12.454], [3.563, 7.03, 15.348], [2.091, 1.332, 20.675], [4.815, 8.321, 20.87], [8.689, 10.015, 18.425], [7.304, 6.578, 22.631], [8.984, 8.042, 16.835], [0.685, 6.578, 21.16], [5.934, 6.573, 21.158], [3.35, 4.82, 22.265], [4.798, 3.301, 17.461], [0.976, 4.815, 17.084], [1.192, 6.642, 18.93], [3.273, 2.907, 18.693], [4.149, 0.822, 14.06], [7.071, 10.381, 16.448], [3.975, 9.9, 15.423], [8.961, 4.895, 16.914], [0.739, 3.06, 18.989], [0.677, 3.374, 15.002], [1.278, 5.052, 14.081], [4.788, 4.195, 14.253], [2.038, 8.244, 14.799], [0.65, 6.642, 15.013], [5.545, 1.465, 17.362], [2.315, 8.174, 12.742]]}, "structure_after_r2SCAN": {"cell_angstrom": [10.5, 10.5, 28.0], "elements": "Si O O Si O O O O O O O O O O Si O O O O Si O Si O Si O O O Si O O Si O Si Si O O O O O Si O O Si Si Si Si Si O O O O O O Si Si O O O Si Si Si Si O O O O O O Si Si O O O O Hf O O Hf Hf O O Hf O O O O O Hf Hf O O Hf Hf O O Hf O O O O O Hf O O O Hf Hf Hf O O Hf O O O Hf O O O O O O O O Hf O Hf Hf Hf Hf O O O O O O O O Hf Hf Hf Hf O O O Sn O O O O O Sn Sn Sn O O O", "tags": "100111110011010010000000101011011001100100010100000110010011110011111001221221222221111112221121211121212221121212221122112211212111221212221111111111111111", "positions_angstrom": [[5.789, 5.295, 9.881], [6.033, 1.217, 6.349], [3.886, 8.082, 8.665], [2.006, 2.511, 15.266], [0.463, 2.567, 11.275], [0.472, 5.103, 12.336], [10.464, 0.784, 9.368], [6.775, 6.387, 10.657], [4.447, 2.524, 8.076], [1.002, 2.716, 5.312], [5.641, 4.85, 15.974], [7.586, 1.763, 11.02], [8.086, 0.843, 8.035], [1.628, 8.062, 9.957], [3.244, 1.565, 8.605], [6.092, 9.52, 7.881], [1.339, 1.854, 16.608], [9.304, 9.105, 8.084], [6.905, 5.936, 6.078], [1.547, 9.244, 5.916], [5.449, 5.414, 8.328], [9.769, 4.477, 8.545], [0.288, 3.91, 7.445], [2.596, 6.413, 6.039], [6.82, 10.164, 12.395], [10.462, 9.365, 5.637], [8.409, 9.942, 10.308], [6.982, 0.121, 7.051], [3.405, 10.57, 18.04], [6.399, 3.827, 10.153], [2.14, 1.703, 5.927], [8.762, 4.005, 11.538], [5.671, 6.437, 11.907], [4.805, 9.402, 8.852], [7.857, 9.764, 5.983], [8.761, 3.289, 9.079], [6.035, 5.527, 13.192], [8.753, 5.523, 7.855], [1.642, 5.239, 5.441], [1.054, 1.249, 10.511], [5.622, 3.816, 6.176], [9.032, 7.354, 6.02], [8.516, 5.862, 6.291], [8.044, 0.346, 11.593], [4.952, 2.414, 6.525], [9.892, 9.533, 13.265], [9.152, 8.893, 6.449], [4.192, 6.049, 6.02], [2.104, 0.169, 5.375], [2.278, 7.878, 5.334], [9.487, 4.816, 5.43], [2.521, 1.804, 10.013], [10.369, 8.51, 12.095], [5.515, 5.344, 6.692], [2.284, 7.912, 8.416], [5.41, 9.449, 10.311], [2.138, 6.531, 7.594], [2.01, 1.713, 7.563], [9.118, 10.46, 8.955], [1.376, 8.74, 11.448], [10.369, 4.1, 11.266], [7.863, 3.227, 10.434], [3.814, 0.082, 8.443], [1.738, 9.137, 7.52], [0.114, 4.885, 9.848], [9.362, 0.421, 12.545], [4.562, 5.639, 10.937], [1.442, 10.384, 11.315], [5.46, 9.443, 11.898], [0.465, 4.179, 5.855], [3.65, 2.209, 5.578], [5.38, 7.926, 12.434], [7.379, 10.243, 22.483], [2.131, 3.232, 22.5], [7.698, 8.37, 18.349], [2.131, 10.237, 22.488], [4.574, 6.729, 22.549], [2.279, 8.74, 18.415], [6.003, 3.232, 21.009], [9.818, 3.236, 22.546], [7.378, 3.24, 22.476], [0.758, 10.238, 21.017], [9.82, 6.74, 22.54], [6.338, 8.22, 16.751], [8.662, 9.175, 14.236], [3.415, 3.216, 15.745], [8.652, 3.133, 18.473], [7.784, 5.056, 18.497], [10.397, 6.736, 17.068], [2.131, 6.74, 22.499], [4.574, 3.227, 22.544], [0.76, 3.239, 21.026], [2.215, 4.852, 18.497], [9.13, 1.621, 16.504], [10.144, 4.987, 20.731], [7.585, 1.299, 18.111], [2.167, 8.485, 20.537], [1.003, 10.273, 18.936], [6.255, 10.094, 18.856], [1.357, 8.394, 16.706], [7.415, 8.487, 20.532], [4.924, 6.794, 16.684], [10.142, 8.488, 20.725], [3.935, 5.422, 17.818], [2.17, 4.99, 20.544], [8.673, 8.488, 22.114], [3.423, 1.48, 22.122], [10.096, 3.302, 17.048], [0.572, 9.773, 14.422], [7.417, 4.995, 20.528], [2.078, 1.43, 18.461], [4.574, 10.23, 22.547], [9.0, 6.718, 18.727], [9.82, 10.238, 22.54], [8.67, 1.487, 22.111], [7.414, 1.488, 20.525], [2.35, 1.578, 14.018], [6.381, 6.584, 18.721], [10.142, 1.491, 20.727], [4.887, 1.481, 20.725], [4.076, 8.238, 17.811], [3.152, 4.796, 13.449], [4.892, 4.984, 20.734], [3.423, 8.479, 22.122], [6.196, 3.629, 18.81], [5.194, 10.002, 17.04], [8.67, 4.987, 22.114], [8.991, 10.074, 15.969], [6.005, 10.233, 21.014], [5.438, 2.448, 13.845], [4.226, 10.349, 12.379], [3.611, 7.173, 15.267], [2.167, 1.492, 20.537], [4.891, 8.481, 20.731], [8.745, 10.189, 18.296], [7.38, 6.739, 22.493], [9.068, 8.215, 16.744], [0.761, 6.738, 21.022], [6.009, 6.734, 21.019], [3.426, 4.981, 22.127], [4.851, 3.443, 17.354], [1.052, 4.966, 16.934], [1.246, 6.796, 18.794], [3.33, 3.054, 18.569], [4.2, 0.947, 13.94], [7.131, 10.526, 16.316], [4.033, 10.049, 15.321], [9.027, 5.056, 16.786], [0.8, 3.211, 18.848], [0.748, 3.501, 14.879], [1.357, 5.2, 14.004], [4.879, 4.302, 14.167], [2.083, 8.375, 14.703], [0.689, 6.782, 14.912], [5.616, 1.62, 17.229], [2.327, 8.198, 12.681]]}, "run_times": ["melt and quench of 2 cells with the learned potential PET-MAD, 64 runs (156 atoms): 2,024 to 5,084 s each on 4 vCPUs (AMD EPYC, Intel Xeon).", "r²SCAN relaxation, 128 runs (156 atoms): 91 to 918 s each on 16 vCPUs (AMD EPYC, Intel Xeon).", "HSE06 single point, 4 runs (156 atoms): 401 to 711 s each on 16 vCPUs (AMD EPYC, Intel Xeon)."]}